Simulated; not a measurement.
{"formula": "HgTe", "space_group": "P3_221", "property": "point defect", "of": {"defect": "Te on Hg's site"}, "method": {"name": "DD-RSH-CAM supercell at one k-point, with the atoms held where r²SCAN+rVV10 left them after a search in PBEsol, and corrected for its size", "program": "VASP 6.6.1, with our DFT code for the band gap and the permittivities, and pydefect 0.10.1 for the correction", "known_error": "This sort of defect wasn't checked systematically, but donors' levels deeper than 0.1 eV were 0.4 eV from measured ones on average, and anion vacancies' 0.2 eV."}, "notes": ["Charges from +4 to −2 were calculated, in a supercell of 54 atoms whose images lie 13.0 Å apart. There, at one mean-value k-point, away from Γ, VASP relaxed 24 defect structures with PBEsol, and then, with r²SCAN+rVV10, the best at each charge that the defect held. A relaxation stops, often at its first step in the second functional, once it is predicted to gain under 4 meV more in the first or 8 meV in the second, and that gain is counted. One that runs out of steps may have up to 50 meV left. The size correction (after Kumagai and Oba) uses a static permittivity of 28 to 42 by axis.", "The remaining notes are on the crystal's structure and ground state.", "Without spin–orbit coupling, a narrow gap in r²SCAN+rVV10 of a compound of Sb, Te, Hg or Tl can be too wide as well as too narrow."], "caution": "Some of these results are doubtful; see the notes after them.", "structure": {"cell": {"a": 4.558, "c": 10.284}, "sites": [["Hg", "3a", 0.3374, 0, "2/3"], ["Te", "3b", 0.4695, 0, "1/6"]], "relaxed_in": "r²SCAN+rVV10", "starting_structure": "a calculated one from the Materials Project"}, "values": {"host_band_gap_eV": 0.94, "stable_charges": null, "transition_levels": [{"charges": "+2/+1", "above_valence_band_eV": null, "below_conduction_band_eV": null}, {"charges": "+1/0", "above_valence_band_eV": null, "below_conduction_band_eV": null}, {"charges": "0/-2", "above_valence_band_eV": 0.67, "below_conduction_band_eV": 0.27}]}, "ground_state": {"method": "r²SCAN+rVV10", "program": "our DFT code", "energy_above_hull_meV_per_atom": 9, "magnetic_order": "none"}, "notes_on_the_results": {"notes": ["VASP then ran DD-RSH-CAM on five of the defect's structures and on the perfect cell, with the atoms held. Those are the states that were stable in r²SCAN or might become so, and the hybrid hasn't tested any other charge. The valence-band top is the perfect cell's highest level, moved by r²SCAN's step from its k-point to the true top, and the gap of 0.9 eV is DD-RSH-CAM's by our DFT code. These values leave out spin–orbit coupling, which narrows the ground state's gap by 0.04 eV. DD-RSH-CAM's share of exact exchange falls from 100% at short range to 7% at long range, which is the inverse of the crystal's electronic permittivity, and is half way between at 0.4 Å.", "A carrier is widely spread in the hybrid. In so small a cell its exchange with itself and the size correction then make its level too deep, so that isn't settled.", "As the Fermi level rises through the gap, the defect's charge seems to go from +2 to +1, then 0, then −2. (+2/+1) isn't settled, and came out 0.12 eV above the valence-band top and 0.82 eV below the conduction-band bottom. (+1/0) isn't settled, and came out 0.13 eV above the valence-band top and 0.81 eV below the conduction-band bottom. (0/−2) lies 0.67 eV above the valence-band top and 0.27 eV below the conduction-band bottom. It takes more than one electron at once, but there the charge −1 lies 0.08 eV higher, so near that a negative U isn't shown.", "Counting from the valence-band top, the study from r²SCAN+rVV10's energies, in HSE06's gap of 1.0 eV, has (0/−2) at 0.61 eV. That puts (0/−2) 0.34 eV below HSE06's conduction-band bottom.", "At a charge of +2, it has 6 Te at 2.94 to 3.53 Å, where Hg had 6 Te at 2.73 to 3.63 Å. At a charge of +1, with one unpaired electron and 62% of the atoms' spin on two Te, it has 4 Te at 2.83 to 3.35 Å, where Hg had 4 Te at 2.73 to 3.19 Å, and lies 0.4 Å off the site. At a charge of 0, it has 3 Te at 2.80 to 3.08 Å, where Hg had 4 Te at 2.73 to 3.19 Å (of which 1 Te is now 3.49 Å away), and lies 0.6 Å off the site. At a charge of −2, it has 6 Te at 2.92 to 3.45 Å, where Hg had 4 Te at 2.73 to 3.19 Å, and lies 0.3 Å off the site.", "At a charge of +1 a carrier has a wide orbital, which in so small a cell gains up to 0.11 eV too much by exchange with itself, so it may be bound that much less.", "That near the valence-band top, and at so high a charge, (+2/+1) may not lie in the gap at all, given the error of the correction for the cell's size. That near the conduction-band bottom, and at so high a charge, (0/−2) may not lie in the gap at all, given the error of the correction for the cell's size. Not every starting structure settled in the search for a distortion that traps an electron at a charge of +2, so a lower state at a charge of +1 may have been missed.", "Places off the site weren't searched at a charge of +4, and so small an ion may lie lower at one. Only the nearest neighbours are listed, so longer bonds may be left out.", "The remaining notes are on the crystal's structure and ground state.", "The crystal lies 9 meV per atom above another structure of this formula, a measured one (COD 1537778) in space group F-43m."]}, "run_times": {"this_property": ["Our DFT code, r²SCAN DFPT permittivity and Born charges with their ground state (6 atoms, 144 k-points, 576-point k-mesh for the density and further k-points of its own for the field's response): 2.8 min on 4 vCPUs (Intel Xeon Gold 6455B).", "Our DFT code, RPA@r²SCAN dielectric matrix at one q-point with its ground state (6 atoms, 4 k-points, 772 empty bands, 150 eV screening cutoff): 10 s on 16 vCPUs (AMD EPYC).", "Our DFT code, DD-RSH-CAM single point (6 atoms, 108 k-points): 52 s on 16 vCPUs (AMD EPYC).", "Our DFT code, DD-RSH-CAM's screened stand-in single point with band energies (6 atoms, 108 k-points, bands at 4 k-points): 86 s on 16 vCPUs (AMD EPYC).", "Our DFT code, r²SCAN single point, 2 runs (6 atoms): 9 s (75 k-points) and 18 s (243 k-points) on 4 vCPUs (Intel Xeon Platinum 8488C).", "Our DFT code, r²SCAN single point with band energies, 3 runs (6 atoms, 144 k-points): from 12 s (bands at 18 k-points) to 29 s (bands at 113 k-points) on 4 vCPUs, summing to 59 s.", "Our DFT code, HSE06 single point with band energies (6 atoms, 108 k-points, bands at 4 k-points): 56 s on 16 vCPUs (AMD EPYC).", "Our DFT code, r²SCAN DFPT Γ-point phonons, permittivity and Born charges with their ground state (6 atoms, 144 k-points, 576-point k-mesh for the density and further k-points of its own for the field's response): 76 s on 16 vCPUs (AMD EPYC).", "pydefect, finite-size charge corrections, 27 runs: 2 to 3 s each on 4 vCPUs, summing to 64 s.", "Its runs, timed or not, include those on the perfect crystal, and the semilocal search for the defect's structures."]}}